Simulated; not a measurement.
{"formula": "YScAu4", "space_group": "P4/mmm", "property": "relaxed structure and formation energy", "method": {"name": "r²SCAN", "program": "our DFT code", "known_error": "On alloys and other crystals with few anions or none in our tests, it missed measured formation enthalpies by 0.05 eV per atom and volumes by 1.5% on average. Its competing phases and elements may have used any of our builds. Put on one zero, their energies agreed within 0.13 meV per atom in nine of ten, but about one magnetic run in fifty ended in another state."}, "notes": ["A learned potential took the relaxation's first steps, and DFT finished it. No distortion of lower symmetry was looked for, except any that an order of spins or orbitals brings, so the crystal may be unstable against one.", "The values with spin–orbit coupling rest on a further run, with no atom moved. All the others leave it out. In our tests on six compounds, our DFT code and VASP differed by 0.01 eV per atom on average in the coupling's effect on the formation energy.", "The hull is built from a list of measured and predicted phases of these elements, in the same method. Most of those were relaxed by a learned potential and then loosely by DFT, which in a few left the potential's cell as it was.", "In our tests the cohesive energies of 22 transition metals missed by 0.4 eV per atom on average, and a compound carries its elements' errors in proportion.", "The states at the Fermi level are averaged over about 0.1 eV.", "A label such as Au1 counts that element's sites, in the structure's order.", "The formation energy is relative to hcp Y (ferromagnetic in r²SCAN, unlike the real metal; the moments lower that metal by about 40 meV per Y atom), hcp Sc (ferromagnetic in r²SCAN, unlike the real metal; the moments lower that metal by about 40 meV per Sc atom) and fcc Au.", "Our list of phases has no other structure of this formula, so none was compared."], "values": {"formation_energy_eV_per_atom": -0.881, "energy_above_hull_meV_per_atom": 16, "cohesive_energy_eV_per_atom": 4.52, "band_gap_eV": 0.0, "states_at_fermi_level_per_eV_per_atom": 0.35, "unenhanced_sommerfeld_coefficient_mJ_per_K2_per_mol_of_atoms": 0.82, "density_g_per_cm3": 13.02, "volume_Å3_per_atom": 19.59, "magnetic_order": "none", "formation_energy_with_spin_orbit_eV_per_atom": -0.894, "band_gap_with_spin_orbit_eV": 0.0, "states_at_fermi_level_with_spin_orbit_per_eV_per_atom": 0.35, "dimensions_of_bonding": 3, "is_polar": false, "nearest_neighbours_Å": {"Au–Au": 2.81, "Sc–Au": 2.9, "Y–Au": 3.0}, "neighbours": {"Y": "10 Au (8 at 3.00 and 2 at 3.04 Å) and 4 Y at 3.63 Å", "Sc": "10 Au (2 at 2.90 and 8 at 2.93 Å) and 4 Sc at 3.63 Å", "Au1": "5 Au (1 at 2.81 and 4 at 2.97 Å), 4 Sc at 2.93 Å and 1 Y at 3.04 Å", "Au2": "1 Sc at 2.90 Å, 5 Au (4 at 2.97 and 1 at 3.09 Å) and 4 Y at 3.00 Å"}, "lowest_mixture_of_other_formulas": [{"formula": "ScAu2", "space_group": "I4/mmm", "share_of_atoms": 0.5, "formation_energy_eV_per_atom": -0.874, "structure_is_from": "the Materials Project"}, {"formula": "YAu2", "space_group": "I4/mmm", "share_of_atoms": 0.5, "formation_energy_eV_per_atom": -0.919, "structure_is_from": "the Materials Project"}], "energy_above_that_mixture_meV_per_atom": 16}, "structure": {"cell": {"a": 3.634, "c": 8.902}, "sites": [["Y", "1a", 0, 0, 0], ["Sc", "1d", 0.5, 0.5, 0.5], ["Au", "2g", 0, 0, 0.342], ["Au", "2h", 0.5, 0.5, 0.1737]], "relaxed_in": "r²SCAN", "before_relaxation": {"source": "a calculated one from the Open Quantum Materials Database", "space_group": "P4/mmm", "cell": {"a": 3.644, "c": 8.941}, "sites": [["Y", "1a", 0, 0, 0], ["Sc", "1d", 0.5, 0.5, 0.5], ["Au", "2g", 0, 0, 0.3422], ["Au", "2h", 0.5, 0.5, 0.1731]]}}, "notes_on_the_results": {"notes": ["No lower state came from starting with parallel or opposed spins."]}, "run_times": {"relaxation_and_ground_state": ["The learned potential PET-MAD, first guess at the structure, which DFT may not use (6 atoms): 11 s on 4 vCPUs (AMD EPYC).", "Our DFT code, r²SCAN single point, 10 runs: from 6 s (6 atoms, 256 k-points, light settings) to 21 s (12 atoms, 128 k-points, spin-polarised, light settings) on 4 vCPUs (AMD EPYC), summing to 2.1 min.", "Our DFT code, r²SCAN relaxation (6 atoms, 294 k-points, 5 steps): 15 s on 4 vCPUs (AMD EPYC).", "Our DFT code, r²SCAN single point with band energies (6 atoms, 384 k-points, bands at 178 k-points): 12 s on 4 vCPUs (AMD EPYC).", "Our DFT code, r²SCAN single point with density of states (6 atoms, 144 k-points, 1,152-point k-mesh for the density of states): 14 s on 4 vCPUs (AMD EPYC).", "Our DFT code, r²SCAN+SOC single point with density of states (6 atoms, 144 k-points, 1,152-point k-mesh for the density of states): 10 s on 16 vCPUs (AMD EPYC).", "Together these used 15 vCPU-minutes."]}}